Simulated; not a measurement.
{"formula": "Na2PuCdSb2", "space_group": "Pmc2_1", "property": "magnetic ground state among collinear orders", "method": {"name": "r²SCAN+rVV10", "program": "dft", "known_error": "On compounds of Ce, Yb and the actinides in our tests, it told rightly whether a magnet has a net moment or is an antiferromagnet in 29 of 41, and gave moments to 30 of 43 that have no magnetic order. Its competing phases and elements may have used any of our builds. Put on one zero, their energies agreed within 0.13 meV per atom in nine of ten, but about one magnetic run in fifty ended in another state."}, "notes": ["The moments are spins alone, and a site's is that within a sphere whose radius is about 0.4 of its atom's shortest bond.", "A label such as Sb2 counts that element's sites, in the structure's order.", "The values with spin–orbit coupling rest on a further run, with no atom moved and the spins started along c. All the others leave it out. A small change in an actinide's spin doesn't show that the coupling matters little.", "The polarisation is averaged over about 0.1 eV.", "A partly filled 5f shell has several states in r²SCAN, and a calculation can end in one that is up to 0.1 eV per atom above the lowest, with another gap and another ranking of the magnetic orders. In our tests, r²SCAN's volumes for metals with moments on plutonium ran from 6% too small to 10% too large.", "The moments on plutonium are the spins alone, without the orbital moment, which opposes the spin and is usually as large or larger. The real moments on plutonium, and their order, may be quite different, and in many such metals they vanish. With five 5f electrons plutonium's real moment is about 1 μB at most, and with six it is zero, so a larger spin here doesn't mean a larger real moment.", "r²SCAN+rVV10 can give a metal moments that are too large, or that the real one lacks, and can choose the wrong order."], "caution": "Some of these results are doubtful; see the notes after them.", "values": {"magnetic_order": "ferromagnetic", "kind_of_order_is_decided_in_this_method": false, "net_moment_μB_per_formula_unit": 5.95, "magnetisation_T": 0.42, "site_moments_μB": {"Pu": 5.41, "Sb2": -0.07}, "spin_polarisation_at_fermi_level_percent": 78, "with_spin_orbit": {"sizes_of_spin_moments_μB": {"Pu": 5.16}, "net_spin_moment_μB_per_formula_unit": 5.74}, "without_it_on_the_same_k_points": {"sizes_of_spin_moments_μB": {"Pu": 5.4}, "net_spin_moment_μB_per_formula_unit": 5.93}, "list_of_orders": [{"order": "parallel spins", "energy_meV_per_magnetic_atom": 0}, {"order": "spins opposed in none of the Pu–Pu pairs at 3.93 Å, none at 4.68 Å and all at 9.13 Å", "energy_meV_per_magnetic_atom": 1.4}, {"order": "spins opposed in none of the Pu–Pu pairs at 3.93 Å, half at 4.68 Å and none at 9.13 Å", "energy_meV_per_magnetic_atom": 10.7}, {"order": "spins opposed in half of the Pu–Pu pairs at 3.93 Å, none at 4.68 Å and half at 9.13 Å", "energy_meV_per_magnetic_atom": 38}, {"order": "spins opposed in all of the Pu–Pu pairs at 3.93 Å, none at 4.68 Å and none at 9.13 Å", "energy_meV_per_magnetic_atom": 63}]}, "structure": {"cell": {"a": 4.684, "b": 9.2, "c": 7.646}, "sites": [["Na", "2a", 0, 0.1654, 0], ["Na", "2b", 0.5, 0.0756, 0.3162], ["Pu", "2a", 0, 0.4505, 0.3682], ["Cd", "2b", 0.5, 0.3149, 0.6999], ["Sb", "2a", 0, 0.1601, 0.5934], ["Sb", "2b", 0.5, 0.3733, 0.0857]], "relaxed_in": "r²SCAN+rVV10", "starting_structure": "a calculated one from the Alexandria database"}, "ground_state": {"method": "r²SCAN+rVV10", "program": "dft", "energy_above_hull_meV_per_atom": 28}, "notes_on_the_results": {"notes": ["By their coarse meshes of k-points, the list's energies can be several meV off.", "The magnetic order is undecided, since the lowest states are too close to rank with confidence. One of them has opposed spins and no net moment, and the values are for another.", "This is the lowest state found from 11 collinear starts. The list's distances and energies, per Pu, are from rougher runs with fewer k-points, on the structure relaxed from parallel spins. With the full k-points, and relaxed only where that promised a gain, the best other state lies 1.5 meV per Pu higher. The list leaves out further states, from +49 up.", "It isn't a half-metal: the minority spin has a gap of 0.80 eV, but the Fermi level lies 0.23 eV above it. DFT can miss strong correlation in the 5f bands of plutonium, so the real states at the Fermi level may be quite different.", "Spin–orbit coupling takes the ground state's density of states at the Fermi level from 0.31 to 0.53 per eV per atom. So large a change may come from a sharp peak, and is then unreliable."]}}